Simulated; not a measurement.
{"formula": "Ba2CeSnO6", "space_group": "Fm-3m", "property": "band gap", "method": {"name": "HSE06, without phonons or spin–orbit coupling, but for the values that name the coupling", "program": "dft", "known_error": "In our three tests on gaps that end in an empty f level, HSE06 without spin–orbit coupling lay 0 to 1.1 eV above the measured optical gap."}, "notes": ["The change that spin–orbit coupling makes to the gap is from HSE06 made self-consistent with it."], "structure": {"cell": {"a": 8.571}, "sites": [["Ba", "8c", 0.25, 0.25, 0.25], ["Ce", "4a", 0, 0, 0], ["Sn", "4b", 0.5, 0.5, 0.5], ["O", "24e", 0.259, 0, 0]], "relaxed_in": "r²SCAN", "starting_structure": "a calculated one from the Alexandria database"}, "values": {"band_gap_eV": 4.28, "gap_type": "direct", "valence_top_at": "Γ", "conduction_bottom_at": "Γ", "least_direct_gap_eV": 4.28, "band_gap_with_spin_orbit_eV": 4.19, "least_direct_gap_with_spin_orbit_eV": 4.19}, "ground_state": {"method": "r²SCAN", "program": "dft", "energy_above_hull_meV_per_atom": 0, "band_gap_eV": 2.63, "band_gap_with_spin_orbit_eV": 2.54, "magnetic_order": "none"}, "notes_on_the_results": {"notes": ["The conduction bands are as low at L, to within 0.01 eV."]}, "run_times": {"this_property": ["HSE06 single point with band energies, 2 runs (10 atoms, bands at 2 k-points): 21 s (3×3×3 k-mesh) and 33 s (4×4×4 k-mesh) on 16 vCPUs (AMD EPYC).", "HSE06+SOC single point with band energies (10 atoms, 3×3×3 k-mesh, bands at 2 k-points): 67 s on 16 vCPUs (AMD EPYC).", "Together these used 32 vCPU-minutes."]}}